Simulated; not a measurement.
{"formula": "TaNb2Si6", "space_group": "C222", "property": "electric field gradients and quadrupole couplings", "method": {"name": "r²SCAN", "program": "dft", "known_error": "In our tests on 74 crystals, 83 quadrupole couplings of various elements lay typically 10% from the measured ones, and within 25% four times in five, though small ones can be far off."}, "notes": ["The gradients are for atoms at rest. Vzz is the tensor's principal value of largest size. A coupling is the size of eQVzz/h, for the isotope's tabulated quadrupole moment Q (Stone, IAEA, INDC(NDS)-0833, 2021). A site's number counts its element's sites in the structure's order.", "Spin–orbit coupling is left out, which can move the gradients at and beside Ta. In our tests it moved some heavy elements' by next to nothing, and Bi's in Bi₂Se₃ by over half."], "caution": "Some of these results are doubtful; see the notes after them.", "structure": {"cell": {"a": 4.791, "b": 8.294, "c": 6.572}, "sites": [["Ta", "2a", 0, 0, 0], ["Nb", "4k", 0.25, 0.25, 0.6676], ["Si", "4g", 0, 0.3417, 0], ["Si", "8l", 0.2373, 0.4205, 0.3334]], "relaxed_in": "r²SCAN", "starting_structure": "a calculated one from the Alexandria database"}, "values": {"sites": {"Ta": {"Vzz_1e21_V_per_m2": 6.94, "asymmetry": 0.73, "isotope": "181Ta", "quadrupole_coupling_size_MHz": 532, "highest_NQR_line_MHz": 108}, "Nb": {"Vzz_1e21_V_per_m2": -2.55, "asymmetry": 0.99, "isotope": "93Nb", "quadrupole_coupling_size_MHz": 19.7, "highest_NQR_line_MHz": 3.01}, "Si1": {"Vzz_1e21_V_per_m2": -2.56, "asymmetry": 0.52}, "Si2": {"Vzz_1e21_V_per_m2": -2.64, "asymmetry": 0.52}}}, "ground_state": {"method": "r²SCAN", "program": "dft", "energy_above_hull_meV_per_atom": 0, "magnetic_order": "none"}, "notes_on_the_results": {"notes": ["By Löwdin's projections, Nb's d orbitals hold 4.65 electrons, and dxy + dx²−y² − (dxz + dyz)/2 − dz² is −0.10, with z along the axis of Vzz. These counts move charge from anions to cations, so they compare only between sites with like neighbours, and to about 0.03 electron. A positive imbalance makes Vzz more positive, but uneven p orbitals, which aren't counted, often outweigh it.", "At Ta, Si1 and Si2, a coarser mesh of k-points may change the gradient by up to a quarter, or by 0.04 × 10²¹ V/m² where it is small.", "Where the asymmetry is near 1, Vzz's sign and axis say little."]}, "run_times": {"this_property": ["r²SCAN single point with electric field gradients, 2 runs (9 atoms): 13 s (1,440 k-points) and 23 s (3,024 k-points) on 16 vCPUs (AMD EPYC).", "r²SCAN single point (9 atoms, 756 k-points): 38 s on 4 vCPUs (AMD EPYC).", "Together these used 12 vCPU-minutes."]}}